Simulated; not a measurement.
{"formula": "BiGa2Se4", "space_group": "P4/nnc", "property": "infrared spectrum", "method": {"name": "r²SCAN+rVV10, from the harmonic vibrations at Γ and the Born charges, with the response to a field in r²SCAN", "program": "dft", "known_error": "In our tests of r²SCAN on 200 measured infrared and Raman lines of 41 crystals, half of the frequencies were within 1.6% and nine in ten within 7%, soft ones worst, but no intensity was compared with a measurement."}, "notes": ["By symmetry, the optical modes are 4A1g + 4B1g + 5B2g + 12Eg, seen in Raman spectra alone; 5A2u + 11Eu, seen in infrared spectra alone; and 5A1u + 5A2g + 3B1u + 4B2u, seen in neither.", "Only a few kinds of bond are examined in naming a mode's motion, so it may also stretch others.", "The lines are at their harmonic, transverse frequencies. Stability away from Γ wasn't calculated. Intensities are areas, averaged over directions and for a mole of the formula as it's written. A relative one has the largest as 100, and is null where symmetry forbids the line. Brackets give the direction of the field that is absorbed. Only the main shares of the kinetic energy are given.", "The values leave out spin–orbit coupling.", "The remaining notes are on the crystal's structure and ground state.", "Without spin–orbit coupling, the gap in r²SCAN+rVV10 of a compound of Pb, Bi or Po can be far wider than the real one, as it is in PbTe and Bi₂Te₃.", "With spin–orbit coupling a gap in r²SCAN+rVV10 is usually too narrow, so it needn't be nearer the real one than the gap without."], "caution": "Some of these results are doubtful; see the notes after them.", "values": {"infrared_active_lines": 16, "strongest_line_cm-1": 243, "its_intensity_km_per_mol": 561, "total_intensity_km_per_mol": 1742, "highest_polar_longitudinal_frequency_cm-1": 296, "lines": [{"frequency_cm-1": 31, "symmetry": "Eg", "relative_intensity": null, "raman_active": true, "kinetic_energy": "Bi 52%, Se 37%"}, {"frequency_cm-1": 43, "symmetry": "Eu (⊥ c)", "relative_intensity": 0, "raman_active": false, "kinetic_energy": "Se 48%, Bi 37%"}, {"frequency_cm-1": 44, "symmetry": "A2g", "relative_intensity": null, "raman_active": false, "kinetic_energy": "Bi 99%"}, {"frequency_cm-1": 51, "symmetry": "Eu (⊥ c)", "relative_intensity": 4, "raman_active": false, "kinetic_energy": "Se 40%, Ga 35%, Bi 25%"}, {"frequency_cm-1": 54, "symmetry": "Eg", "relative_intensity": null, "raman_active": true, "kinetic_energy": "Se 44%, Ga 41%, Bi 15%"}, {"frequency_cm-1": 56, "symmetry": "Eg", "relative_intensity": null, "raman_active": true, "kinetic_energy": "Bi 61%, Se 31%"}, {"frequency_cm-1": 56, "symmetry": "A2u (∥ c)", "relative_intensity": 0, "raman_active": false, "kinetic_energy": "Bi 68%, Se 21%"}, {"frequency_cm-1": 64, "symmetry": "B2g", "relative_intensity": null, "raman_active": true, "kinetic_energy": "Se 63%, Ga 37%"}, {"frequency_cm-1": 66, "symmetry": "Eg", "relative_intensity": null, "raman_active": true, "kinetic_energy": "Se 57%, Ga 33%"}, {"frequency_cm-1": 75, "symmetry": "Eu (⊥ c)", "relative_intensity": 17, "raman_active": false, "kinetic_energy": "Se 40%, Ga 32%, Bi 28%"}, {"frequency_cm-1": 81, "symmetry": "Eu (⊥ c)", "relative_intensity": 0, "raman_active": false, "kinetic_energy": "Se 39%, Bi 32%, Ga 29%"}, {"frequency_cm-1": 83, "symmetry": "Eg", "relative_intensity": null, "raman_active": true, "kinetic_energy": "Se 47%, Ga 43%"}, {"frequency_cm-1": 87, "symmetry": "Eu (⊥ c)", "relative_intensity": 19, "raman_active": false, "kinetic_energy": "Se 46%, Ga 33%, Bi 21%"}, {"frequency_cm-1": 93, "symmetry": "Eg", "relative_intensity": null, "raman_active": true, "kinetic_energy": "Se 44%, Ga 37%, Bi 19%"}, {"frequency_cm-1": 94, "symmetry": "B2u", "relative_intensity": null, "raman_active": false, "kinetic_energy": "Se 74%, Ga 26%"}, {"frequency_cm-1": 98, "symmetry": "B1g", "relative_intensity": null, "raman_active": true, "kinetic_energy": "Se 70%, Ga 30%"}, {"frequency_cm-1": 105, "symmetry": "A1u", "relative_intensity": null, "raman_active": false, "kinetic_energy": "Se 43%, Bi 43%"}, {"frequency_cm-1": 108, "symmetry": "A2g", "relative_intensity": null, "raman_active": false, "kinetic_energy": "Se 77%, Ga 23%"}, {"frequency_cm-1": 110, "symmetry": "A1g", "relative_intensity": null, "raman_active": true, "kinetic_energy": "Bi 97%"}, {"frequency_cm-1": 116, "symmetry": "A1u", "relative_intensity": null, "raman_active": false, "kinetic_energy": "Bi 56%, Se 30%"}, {"frequency_cm-1": 120, "symmetry": "Eu (⊥ c)", "relative_intensity": 73, "raman_active": false, "kinetic_energy": "Se 81%"}, {"frequency_cm-1": 121, "symmetry": "Eg", "relative_intensity": null, "raman_active": true, "kinetic_energy": "Se 78%"}, {"frequency_cm-1": 122, "symmetry": "B2u", "relative_intensity": null, "raman_active": false, "kinetic_energy": "Se 96%"}, {"frequency_cm-1": 122, "symmetry": "B2g", "relative_intensity": null, "raman_active": true, "kinetic_energy": "Se 93%"}, {"frequency_cm-1": 125, "symmetry": "B1u", "relative_intensity": null, "raman_active": false, "kinetic_energy": "Se 100%"}, {"frequency_cm-1": 127, "symmetry": "A2g", "relative_intensity": null, "raman_active": false, "kinetic_energy": "Se 94%"}, {"frequency_cm-1": 128, "symmetry": "Eu (⊥ c)", "relative_intensity": 0, "raman_active": false, "kinetic_energy": "Se 78%"}, {"frequency_cm-1": 128, "symmetry": "A2u (∥ c)", "relative_intensity": 0, "raman_active": false, "kinetic_energy": "Se 95%"}, {"frequency_cm-1": 129, "symmetry": "Eg", "relative_intensity": null, "raman_active": true, "kinetic_energy": "Se 79%"}, {"frequency_cm-1": 131, "symmetry": "A1g", "relative_intensity": null, "raman_active": true, "kinetic_energy": "Se 98%"}, {"frequency_cm-1": 134, "symmetry": "B1g", "relative_intensity": null, "raman_active": true, "kinetic_energy": "Se 100%"}, {"frequency_cm-1": 139, "symmetry": "A1u", "relative_intensity": null, "raman_active": false, "kinetic_energy": "Se 99%"}, {"frequency_cm-1": 159, "symmetry": "B2g", "relative_intensity": null, "raman_active": true, "kinetic_energy": "Se 71%, Ga 29%"}, {"frequency_cm-1": 161, "symmetry": "A2u (∥ c)", "relative_intensity": 0, "raman_active": false, "kinetic_energy": "Se 77%, Ga 23%"}, {"frequency_cm-1": 169, "symmetry": "B1u", "relative_intensity": null, "raman_active": false, "kinetic_energy": "Se 100%"}, {"frequency_cm-1": 177, "symmetry": "A1g", "relative_intensity": null, "raman_active": true, "kinetic_energy": "Se 99%"}, {"frequency_cm-1": 192, "symmetry": "A2g", "relative_intensity": null, "raman_active": false, "kinetic_energy": "Se 95%"}, {"frequency_cm-1": 194, "symmetry": "B2u", "relative_intensity": null, "raman_active": false, "kinetic_energy": "Se 92%"}, {"frequency_cm-1": 195, "symmetry": "A1u", "relative_intensity": null, "raman_active": false, "kinetic_energy": "Se 95%"}, {"frequency_cm-1": 198, "symmetry": "B1g", "relative_intensity": null, "raman_active": true, "kinetic_energy": "Se 92%"}, {"frequency_cm-1": 204, "symmetry": "Eu (⊥ c)", "relative_intensity": 0, "raman_active": false, "kinetic_energy": "Ga 52%, Se 48%", "motion": "stretches Ga–Se"}, {"frequency_cm-1": 206, "symmetry": "A1g", "relative_intensity": null, "raman_active": true, "kinetic_energy": "Se 100%", "motion": "stretches Ga–Se"}, {"frequency_cm-1": 207, "symmetry": "B1u", "relative_intensity": null, "raman_active": false, "kinetic_energy": "Se 100%", "motion": "stretches Ga–Se"}, {"frequency_cm-1": 207, "symmetry": "Eg", "relative_intensity": null, "raman_active": true, "kinetic_energy": "Se 52%, Ga 48%", "motion": "stretches Ga–Se"}, {"frequency_cm-1": 213, "symmetry": "Eu (⊥ c)", "relative_intensity": 0, "raman_active": false, "kinetic_energy": "Ga 52%, Se 48%", "motion": "stretches Ga–Se"}, {"frequency_cm-1": 214, "symmetry": "Eg", "relative_intensity": null, "raman_active": true, "kinetic_energy": "Ga 50%, Se 49%", "motion": "stretches Ga–Se"}, {"frequency_cm-1": 225, "symmetry": "A2u (∥ c)", "relative_intensity": 95, "raman_active": false, "kinetic_energy": "Ga 68%, Se 32%", "motion": "stretches Ga–Se"}, {"frequency_cm-1": 229, "symmetry": "B2g", "relative_intensity": null, "raman_active": true, "kinetic_energy": "Ga 63%, Se 37%", "motion": "stretches Ga–Se"}, {"frequency_cm-1": 243, "symmetry": "Eu (⊥ c)", "relative_intensity": 100, "raman_active": false, "kinetic_energy": "Ga 57%, Se 42%", "motion": "stretches Ga–Se"}, {"frequency_cm-1": 249, "symmetry": "Eg", "relative_intensity": null, "raman_active": true, "kinetic_energy": "Ga 56%, Se 42%", "motion": "stretches Ga–Se"}, {"frequency_cm-1": 250, "symmetry": "Eu (⊥ c)", "relative_intensity": 0, "raman_active": false, "kinetic_energy": "Ga 56%, Se 43%", "motion": "stretches Ga–Se"}, {"frequency_cm-1": 260, "symmetry": "Eg", "relative_intensity": null, "raman_active": true, "kinetic_energy": "Ga 57%, Se 41%", "motion": "stretches Ga–Se"}, {"frequency_cm-1": 265, "symmetry": "B1g", "relative_intensity": null, "raman_active": true, "kinetic_energy": "Ga 62%, Se 38%", "motion": "stretches Ga–Se"}, {"frequency_cm-1": 267, "symmetry": "B2u", "relative_intensity": null, "raman_active": false, "kinetic_energy": "Ga 62%, Se 38%", "motion": "stretches Ga–Se"}, {"frequency_cm-1": 279, "symmetry": "A2g", "relative_intensity": null, "raman_active": false, "kinetic_energy": "Ga 67%, Se 33%", "motion": "stretches Ga–Se"}, {"frequency_cm-1": 281, "symmetry": "A1u", "relative_intensity": null, "raman_active": false, "kinetic_energy": "Ga 68%, Se 32%", "motion": "stretches Ga–Se"}, {"frequency_cm-1": 291, "symmetry": "B2g", "relative_intensity": null, "raman_active": true, "kinetic_energy": "Ga 64%, Se 36%", "motion": "stretches Ga–Se"}, {"frequency_cm-1": 296, "symmetry": "A2u (∥ c)", "relative_intensity": 0, "raman_active": false, "kinetic_energy": "Ga 73%, Se 27%", "motion": "stretches Ga–Se"}]}, "structure": {"origin_choice": 2, "cell": {"a": 7.752, "c": 12.547}, "sites": [["Bi", "4e", 0.25, 0.25, 0.1241], ["Ga", "4c", 0.25, 0.75, 0.75], ["Ga", "4d", 0.25, 0.75, 0], ["Se", "16k", 0.0746, 0.5892, 0.1254]], "relaxed_in": "r²SCAN+rVV10", "starting_structure": "a calculated one from the Materials Project"}, "ground_state": {"method": "r²SCAN+rVV10", "program": "dft", "energy_above_hull_meV_per_atom": 0, "magnetic_order": "none"}, "notes_on_the_results": {"notes": ["The second strongest line, at 225 cm⁻¹, is 95% as strong as the strongest, so a small error could make them change places.", "The Born charges, as means over directions and each element's atoms, are 3.42 for Bi, 2.64 for Ga and −2.18 for Se. A line's dipole needn't follow from the mean Born charges, since their principal values run from 0.77 to 4.75 for Bi, from 1.20 to 3.67 for Ga and from −3.45 to −1.14 for Se.", "The remaining notes are on the crystal's structure and ground state.", "The ground state's band edges weren't searched for again with spin–orbit coupling, so its gap with that may be too wide."]}, "run_times": {"this_property": ["r²SCAN+rVV10 finite-difference Γ-point phonons with their ground state (28 atoms, 36 k-points): 5.5 min on 16 vCPUs (AMD EPYC).", "r²SCAN DFPT permittivity and Born charges with their ground state (28 atoms, 36 k-points, further k-points of its own for the field's response): 3.9 min on 4 vCPUs (Intel Xeon Platinum 8488C).", "Together these used 1.7 vCPU-hours."]}}